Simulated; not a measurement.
{"formula": "Sr2IrPt3Ga4", "space_group": "P-4m2", "property": "optical response and colour of a metal", "method": {"name": "r²SCAN", "program": "dft", "known_error": "In our tests on 21 metals, its reflectance near 633 nm missed the measured one by 4 percentage points in the median, but by 19 to 28 in copper, TiN and AuAl₂, and in an earlier test by 38 in VN."}, "notes": ["The spectrum is that of independent particles, without local fields or spin–orbit coupling. The free electrons' damping isn't calculated, but taken as 0.1 eV. The transitions between bands are smeared by 0.1 eV, and their lifetimes, which would smooth peaks and dips, are left out.", "A reflectance is a flat surface's at normal incidence, and the colour is that of its mirror reflection in daylight. They and ε are means over polarisations. The film is free-standing and has that mean ε, and the sunlight is AM1.5G. The sphere is far smaller than the wavelength, and a value for a range is a mean over photon energy.", "The lowest plasmon is taken as the first energy at which ε₁ rises through zero with an ε₂ under 2, or under 5 if that zero is sharp. The strongest peak of energy loss can lie far higher. Over 8 eV ε₁ often grazes zero, so the plasmon can be many eV wide, and another zero could have counted. Its energy hasn't been tested against measurement."], "values": {"unscreened_plasma_energy_of_free_electrons_eV": 4.03, "least_unscreened_plasma_energy_over_polarisations_eV": 3.22, "polarisation_of_plasmon_and_onset": "across c", "lowest_plasmon_eV": 13.13, "interband_onset_eV": null, "reflectance_percent": {"450 nm": 55, "550 nm": 62, "633 nm": 61, "650 nm": 61}, "permittivity_at_633_nm": {"ε1": -6.4, "ε2": 19}, "interband_ε2": {"0.5 eV": 63, "0.75 eV": 69, "1 eV": 39, "1.25 eV": 30, "1.5 eV": 25, "2 eV": 19, "3 eV": 7.6, "5 eV": 4.8}, "plasmonic_quality_−ε1/ε2_at_633_nm": 0.33, "colour_CIELAB": {"L*": 83, "a*": -4, "b*": 6, "C*": 7}, "sunlight_absorbed_by_an_opaque_piece_percent": 37, "daylight_through_a_10_nm_film_percent": 26, "width_of_hyperbolic_range_eV": 0.0, "absorption_of_a_small_sphere_in_water_um2_per_um3": {"400 to 700 nm": 23, "700 to 1350 nm": 5.0}, "mean_interband_ε2_from_800_to_2500_nm": 45}, "structure": {"cell": {"a": 4.319, "c": 10.417}, "sites": [["Sr", "2g", 0, 0.5, 0.2449], ["Ir", "1a", 0, 0, 0], ["Pt", "1b", 0.5, 0.5, 0], ["Pt", "2g", 0, 0.5, 0.6304], ["Ga", "1c", 0.5, 0.5, 0.5], ["Ga", "1d", 0, 0, 0.5], ["Ga", "2g", 0, 0.5, 0.8756]], "relaxed_in": "r²SCAN", "starting_structure": "a calculated one from the Alexandria database"}, "ground_state": {"method": "r²SCAN", "program": "dft", "energy_above_hull_meV_per_atom": 0, "magnetic_order": "none"}, "notes_on_the_results": {"notes": ["The free electrons' plasma energy is 4.03 eV (4.4 across c and 3.2 along c). The plasmon is given for light polarised across c, where the crystal conducts best. That polarisation's ε₁ first rises through zero at 4.89 eV, but with an ε₂ of 4.2 that is too damped to count as a plasmon. With such a loss a zero counts only if its width is under a fifth of its energy, and this one's width is 3.94 eV. The lowest zero that is sharp, or has little loss, is the plasmon at 13.13 eV.", "Up to 8 eV, the mean ε₂ of the transitions between bands has a local peak of 77 at 0.6 eV. For light polarised across c, the ε₂ of the transitions between bands is already over 1 at 0.3 eV, the lowest energy that is looked at, so no onset is given. A clear window, in which it stays under 1 just above the plasmon, is looked for only where the plasmon lies under 5 eV.", "At 633 nm, depending on the polarisation, it reflects 59% across c and 64% along c, a contrast of 4 points by the unrounded values.", "Between 0.5 and 5 eV, a small sphere of it in water absorbs with its most prominent peak at 4.44 eV, where its cross-section for each volume is 76 μm² per μm³ and ε is −1.5 + 4.4i for the polarisation that absorbs most. The sphere's plasmon needs ε₁ near −3.5 and a small ε₂.", "From 6.05 eV to 7.68 eV, ε₁ is negative for one polarisation and positive for another, and that is the widest of several such stretches. But to count as hyperbolic it has to be larger in size than ε₂ in both, and no such range is 0.05 eV wide. Within that stretch it comes nearest at 6.47 eV, where ε is 1.1 + 4.1i across c and −1.3 + 4.7i along c."]}, "run_times": {"this_property": ["r²SCAN single point with independent-particle optics (10 atoms, 294 k-points, 147-point k-mesh for the optics, 162 bands, k·p interpolation between the k-points): 1.7 min on 4 vCPUs (AMD EPYC)."]}}